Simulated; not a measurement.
{"formula": "W3MoSe2S6", "space_group": "P3m1", "property": "relaxed structure and formation energy", "method": {"name": "r²SCAN+rVV10", "program": "our DFT code", "known_error": "On layered crystals in our tests, it missed measured formation enthalpies by 0.08 eV per atom and volumes by 1.9% on average. Its competing phases and elements may have used one too. Put on one zero, their energies agreed within 0.13 meV per atom in nine of ten, but about one magnetic run in fifty ended in another state."}, "notes": ["The values with spin–orbit coupling rest on a further run, with no atom moved. All the others leave it out. In our tests on six compounds, our DFT code and VASP differed by 0.01 eV per atom on average in the coupling's effect on the formation energy.", "The hull is built from a list of measured and predicted phases of these elements, in the same method. Most of those were relaxed by a learned potential and then loosely by DFT, which in a few left the potential's cell as it was.", "In our tests the cohesive energies of 22 transition metals missed by 0.4 eV per atom on average, and a compound carries its elements' errors in proportion.", "A label such as W1 counts that element's sites, in the structure's order.", "The formation energy is relative to bcc W, bcc Mo, trigonal Se and orthorhombic S₈.", "With spin–orbit coupling a gap in r²SCAN+rVV10 is usually too narrow, so it needn't be nearer the real one than the gap without."], "caution": "Some of these results are doubtful; see the notes after them.", "structure": {"cell": {"a": 3.202, "c": 25.288}, "sites": [["W", "1a", 0, 0, 0], ["W", "1a", 0, 0, 0.4993], ["W", "1b", "1/3", "2/3", 0.7454], ["Mo", "1b", "1/3", "2/3", 0.2539], ["Se", "1b", "1/3", "2/3", 0.0673], ["Se", "1b", "1/3", "2/3", 0.9327], ["S", "1a", 0, 0, 0.1927], ["S", "1a", 0, 0, 0.315], ["S", "1a", 0, 0, 0.684], ["S", "1a", 0, 0, 0.8068], ["S", "1b", "1/3", "2/3", 0.438], ["S", "1b", "1/3", "2/3", 0.5607]], "relaxed_in": "r²SCAN+rVV10", "before_relaxation": {"source": "a calculated one from the Alexandria database", "space_group": "P3m1", "cell": {"a": 3.222, "c": 28.402}, "sites": [["W", "1a", 0, 0, 0], ["W", "1a", 0, 0, 0.496], ["W", "1b", "1/3", "2/3", 0.7454], ["Mo", "1b", "1/3", "2/3", 0.2514], ["Se", "1b", "1/3", "2/3", 0.0606], ["Se", "1b", "1/3", "2/3", 0.9394], ["S", "1a", 0, 0, 0.1966], ["S", "1a", 0, 0, 0.3061], ["S", "1a", 0, 0, 0.6904], ["S", "1a", 0, 0, 0.8003], ["S", "1b", "1/3", "2/3", 0.441], ["S", "1b", "1/3", "2/3", 0.551]]}}, "values": {"formation_energy_eV_per_atom": -0.85, "energy_above_hull_meV_per_atom": 26, "cohesive_energy_eV_per_atom": 5.44, "band_gap_eV": 0.75, "gap_is_direct": false, "least_direct_gap_eV": 0.81, "density_g_per_cm3": 7.38, "volume_Å3_per_atom": 18.71, "magnetic_order": "none", "formation_energy_with_spin_orbit_eV_per_atom": -0.831, "band_gap_with_spin_orbit_eV": 0.58, "least_direct_gap_with_spin_orbit_eV": 0.58, "dimensions_of_bonding": 2, "is_polar": true, "nearest_neighbours_Å": {"Mo–S": 2.41, "W–S": 2.41, "W–Se": 2.51}, "neighbours": {"W1": "6 Se at 2.51 Å and 6 W at 3.20 Å [WSe₆ trigonal prism]", "W2 and W3": "6 S at 2.41 Å and 6 W at 3.20 Å [WS₆ trigonal prism]", "Mo": "6 S at 2.41 Å and 6 Mo at 3.20 Å [MoS₆ trigonal prism]", "Se1 and Se2": "3 W at 2.51 Å", "S1 and S2": "3 Mo at 2.41 Å", "S3, S4, S5 and S6": "3 W at 2.41 Å"}, "lowest_mixture_of_other_formulas": [{"formula": "WS2", "space_group": "P6_3/mmc", "share_of_atoms": 0.75, "formation_energy_eV_per_atom": -0.916, "structure_is_from": "the Materials Project"}, {"formula": "MoSe2", "space_group": "R3m", "share_of_atoms": 0.25, "formation_energy_eV_per_atom": -0.754, "structure_is_from": "the Materials Project"}], "energy_above_that_mixture_meV_per_atom": 26}, "notes_on_the_results": {"notes": ["DFT reaches this structure both by itself and after a learned potential has taken the relaxation's first steps. No distortion of lower symmetry was looked for, except any that an order of spins or orbitals brings, so the crystal may be unstable against one.", "Through its 6 Se, W1 shares edges with 6 W. Through their 6 S, W2 and W3 each share edges with 6 W. Through its 6 S, Mo shares edges with 6 Mo.", "The strongest bonds, judged by their lengths, form layers, and the shortest contact between those is S–S at 3.62 Å.", "No moments survive from a start with parallel spins.", "The band gap is indirect, from Γ to K. The least direct gap lies at K.", "At its size, the gap in r²SCAN+rVV10 is typically 20 to 40% too narrow, by our tests, and can be under half the real one."]}, "run_times": {"relaxation_and_ground_state": ["The learned potential PET-MAD, first guess at the structure, which DFT may not use (12 atoms): 17 s on 4 vCPUs (AMD EPYC).", "Our DFT code, r²SCAN+rVV10 single point, 3 runs (12 atoms): from 12 s (64 k-points) to 28 s (49 k-points, spin-polarised) on 4 vCPUs (AMD EPYC), summing to 65 s.", "Our DFT code, r²SCAN+rVV10 relaxation, 3 runs (12 atoms): from 21 s (36 k-points, 6 steps) to 26 s (49 k-points, 7 steps) on 4 vCPUs (AMD EPYC), summing to 72 s.", "Our DFT code, r²SCAN+rVV10 relaxation (12 atoms, 225 k-points, 2 steps): 13 s on 16 vCPUs (AMD EPYC).", "Our DFT code, r²SCAN+rVV10 single point with band energies, 2 runs (12 atoms, 144 k-points): 10 s (bands at 38 k-points) and 15 s (bands at 122 k-points) on 16 vCPUs (AMD EPYC).", "Our DFT code, r²SCAN+rVV10 single point with band energies (12 atoms, 144 k-points, bands at 21 k-points): 20 s on 4 vCPUs (AMD EPYC).", "Our DFT code, r²SCAN+rVV10+SOC single point with band energies, 2 runs (12 atoms, 64 k-points): 13 s (bands at 9 k-points) and 17 s (with a search for the band edges over many further k-points) on 16 vCPUs (AMD EPYC).", "Together these used 30 vCPU-minutes."]}}